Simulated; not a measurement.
{"title": "Hf dissolved in Ta", "series": ["Guests in Ta, on the host's site", "Hf in elemental metals, on the host's site"], "method": "Plane-wave PAW DFT in our DFT code, in a neutral periodic cell of the ideal crystal, of fixed size, at 0 K, with no zero-point energy or spin–orbit coupling. The learned potential PET-OMat-S 1.0 proposed starting structures, and gives none of the values. r²SCAN relaxed them with quicker settings: a 2×2×2 k-mesh, a smearing of 0.2 eV, coarser grids, larger cores for a host's late metals, and plane waves that fade out around 390 eV. r²SCAN's energies are single points at those structures, on a 5×5×5 mesh (interpolated from a coarser one) with that cutoff at 390 eV and a search for lower electronic and magnetic states, and are extrapolated from a smearing of 0.1 eV to none. PBEsol, RPBE and optB86b-vdW gave single points on the coarse mesh, with spin only where r²SCAN has moments and with those structures stretched to each one's own lattice, and take r²SCAN's correction for the mesh. Tantalum has 13 valence electrons.", "definitions": "A solution energy is that of putting one guest atom in the crystal, and is positive where that costs energy. The guest comes from hexagonal close-packed Hf. A removed host atom joins the host. A relaxation volume is by how much the defect would swell a free crystal, from the cell's pressure. The strain energy is roughly what that swelling would take off the solution energy, and hasn't been taken off. A route's highest saddle includes the making of any vacancy, and so is its activation energy in equilibrium, along its easiest direction. Routes and sites that aren't listed aren't compared, and may be lower.", "known_errors": "These solution energies haven't been checked against measurements. In metals, solutes' activation energies by vacancies were on average 6% off the measured ones, and their differences 74%. That misses our mark for the differences. In tests, a final mesh 1.6 times as dense moved 9 solution energies by 0.03 eV on average (0.9% of their size, and 0.06 eV at most). Cells of twice the size moved 15 solution energies by 0.05 eV on average (1.4% of their size, and 0.19 eV at most). VASP in our DFT code's place moved 9 solution energies by 0.01 eV on average (0.3% of their size, and 0.03 eV at most).", "host": {"name": "Ta", "structure": "body-centred cubic", "space_group": "Im-3m (229)", "r²SCAN lattice constants, Å": [3.305, 3.305, 3.305], "r²SCAN bulk modulus, GPa": 201, "supercell": "108 sites, at least 14.02 Å from their images"}, "sites": {"on the Ta site": {"solution energy, eV": {"r²SCAN": 0.45, "PBEsol": 0.41, "RPBE": 0.44, "optB86b-vdW": 0.4}, "agreement": "r²SCAN, PBEsol, RPBE and optB86b-vdW put it from 0.40 to 0.45 eV, a spread of 11% of r²SCAN's value.", "in r²SCAN": {"guest's nearest atoms' distances, Å": {"Ta": [2.92, 2.92, 2.92, 2.92, 2.92, 2.92, 2.92, 2.92, 3.29, 3.29, 3.29, 3.3, 3.3, 3.3]}, "guest's Bader charge, e": 0.93, "guest's Bader volume, Å³": 15.2, "guest's moment, μB": 0.0, "relaxation volume, Å³": 3.5, "those distances in the perfect crystal, Å": {"Ta": [2.86, 2.86, 2.86, 2.86, 2.86, 2.86, 2.86, 2.86, 3.31, 3.31, 3.31, 3.31, 3.31, 3.31]}, "guest's distance from the site, Å": 0.0, "largest move of a host atom, Å": 0.06, "strain energy of the fixed cell, eV": 0.0, "atoms around the guest (x y z from it, Å)": "Ta 1.69 -1.69 1.69; Ta -1.69 -1.69 1.69; Ta -1.69 -1.69 -1.69; Ta 1.69 1.69 1.69; Ta -1.68 1.69 1.69; Ta 1.69 -1.69 -1.69; Ta -1.69 1.69 -1.69; Ta 1.69 1.69 -1.69; Ta 0.00 -3.29 0.00; Ta 0.00 0.00 3.29; Ta -3.29 0.00 0.00; Ta 3.30 0.00 0.00; Ta 0.00 3.30 0.00; Ta 0.00 0.00 -3.30"}}}, "compared": {"each route's highest saddle over the guest on its lowest site, eV": {"by vacancies": {"r²SCAN": 3.53, "PBEsol": 3.69, "RPBE": 3.27, "optB86b-vdW": 3.6}}}, "run_times": ["r²SCAN relaxation of the perfect supercell, in our DFT code (108 atoms): 93 s on 16 vCPUs (AMD EPYC).", "r²SCAN single points at the full cutoff, on the fine mesh with a search for lower electronic states, and on the coarse mesh, in our DFT code (108 atoms): 811 s on 16 vCPUs (AMD EPYC).", "single points in PBEsol, RPBE, optB86b-vdW, in our DFT code (108 atoms): 147 s on 8 vCPUs (AMD EPYC).", "relaxations of a reference crystal or molecule in each functional, in our DFT code, 4 runs (1 to 2 atoms): 5 to 14 s each on 8 vCPUs (AMD EPYC).", "a search for single sites' forms with the learned potential PET-OMat-S 1.0, which only proposes structures (108 atoms): 68 s on 4 vCPUs (AMD EPYC).", "r²SCAN relaxations of one site, in our DFT code (108 atoms): 169 s on 8 vCPUs (Intel Xeon 6975P-C).", "r²SCAN single points at the full cutoff, on the fine mesh with a search for lower electronic states, and on the coarse mesh, in our DFT code (108 atoms): 36 s on one H100.", "single points in PBEsol, RPBE, optB86b-vdW, in our DFT code (108 atoms): 20 s on one H100."]}